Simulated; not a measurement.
{"what": "The least recoil energy that knocks In off a surface, as in sputtering and in the ion step of plasma atomic layer etching", "surface": "a rearranged form of amorphous InGaZnO₄ with OH", "kick": "It's given to the In atom, along the outward normal.", "series": "Other records change the material, its ending, the modifier, its coverage, the kicked atoms or the angle.", "method": "Born–Oppenheimer molecular dynamics in plane-wave PAW DFT, with r²SCAN in VASP, a cutoff of 400 eV and no dipole correction. It has Γ alone, Gaussian smearing of 0.08 eV, whose free energy it follows, and the PAW files Ga_d, H, In_d, O and Zn.", "search": "The kicked atoms are given one common velocity, and the rest start still, at 0 K. Velocity Verlet moves them on VASP's forces, with no thermostat and a time step that keeps each move under about 0.1 Å. As bonds stretch, the electrons are solved again from spin-polarised starts, and a lower state is taken. A trial near the threshold then goes back to about where that state became the lower. The energy that it still gains is added to the outward motion of the kicked atoms and their ligands. A trial ends once the leading atom has turned back, or has come clear, with whatever it carries, by 2.5 Å more than the covalent radii's sum and at least 4 Å, or by 0.8 Å less once it's over the whole slab and pulled by under 0.2 eV/Å. One that does neither in 1.6 ps or 700 steps, or that nears the slab's next image, counts as not leaving. One that is clear counts as leaving if it has energy to spare. That is its kinetic energy along the normal, less the binding that remains and the numerical drift of the total energy, of which a hot molecule, or one with atoms that weren't kicked, is charged only its rise's share. The binding comes from the slab and the fragment calculated apart, each neutral and as it stands. Kicks are tried until one that takes it off and one that doesn't lie within 6%. That assumes that a stronger kick never does less, which can fail where the atom runs into others or can take them with it. Where that seemed likely, a weaker kick was tried too.", "limits": "This is one site and one direction, and counts only the first flight. What leaves is taken to be neutral, and the electrons stay in their lowest state that was found. Their total spin is free to change, which a real flight may be too quick for, and would then cost more. There are no vibrations, which would spread the threshold, and no spin–orbit coupling, which would lower it for a heavy open-shell atom. It isn't the ion energy at which sputtering begins, since an ion passes on only part of its energy, and that has to be turned outwards.", "check_against_measurements": "Three thresholds in r²SCAN were checked against electron-beam damage. A threshold's largest part is the energy to free an atom, which was checked by 24 elements' cohesive energies, without zero-point or spin–orbit terms. In r²SCAN those are a mean of 0.36 eV (6%) off, and the differences between elements 0.51 eV (25%), of which 94% have the right sign. The three thresholds meet the marks that were set beforehand, and those differences miss theirs, of 20%. Neither check has a surface of this sort, so it's unchecked.", "slab": "Ga₁₂In₁₂Zn₁₂H₁₄O₅₅, over 116 Å². The slab was cut from a glass that the learned potential PET-MAD-S 1.6 quenched from the melt, and that r²SCAN+rVV10 relaxed to zero stress. Its lower part is held, and carries three split water molecules. That potential placed the water, and annealed the slab, and r²SCAN+rVV10 then chose among several forms. This is one patch of 1.2 nm² of one glass, whose sites differ from each other and from other patches'. All that, and any count in its name, describes the surface as it was first made. A further search with nothing added, on learned potentials and then in DFT, found a rearranged form, which is the start here. Its energy against the first, in eV a cell, is -0.44 in r²SCAN+rVV10, -0.20 in RPBE and -0.43 in rev-vdW-DF2. Back bonds broken: 3 Ga–O, 2 In–O and 1 Zn–O. New ones: 2 In–O, 1 Ga–O and 1 Zn–O. A real surface needn't have this form. Its lattice is r²SCAN+rVV10's, from our DFT code. Its free atoms were relaxed in r²SCAN in VASP, to a largest force of 0.02 eV/Å.", "threshold_in_r²SCAN": {"eV": 9.97, "between_eV": [9.763, 10.3], "found": "where the spare energy vanishes, by interpolation", "the_In_leaves_just_above_it_as": "In(OH)₃"}, "the_kicked_atoms": {"about": "In r²SCAN, before the kick. Bonds are judged by distance, up to 1.25 times the covalent radii's sum, but none is counted between a compound's cations, and only one for an H on a non-metal. Bader's charges scatter by about 0.1 e between like atoms.", "kicked_mass_Da": 114.8, "depth_of_the_In_under_the_highest_atom_Å": 2.19, "bonds_to_the_rest_Å": {"In–O": [2.11, 2.17, 2.19, 2.23, 2.24, 2.25]}, "in_the_way": "Going straight, a kicked In would pass 1.91 Å from O 96. They're 2.24 Å apart at rest, and their covalent radii sum to 2.08. That atom is carried off too.", "Bader_charges_e": {"the_kicked_In": 1.96, "mean_of_the_atoms_that_hold_it": {"O": -1.3}}, "the_slab's_gap_on_these_k_points_eV": 1.93}, "frozen_removal_energy": {"about": "The energy to take the kicked atoms far away with every atom frozen, theirs and the slab's, as single points on the r²SCAN structure. The slab and the free atoms are each neutral, and each the lowest that a few starting spins led to. The other methods start from r²SCAN's electronic states, and only rVV10 has long-range dispersion. Nothing relaxes, so it's more than a desorption energy.", "eV": {"r²SCAN": 12.39, "r²SCAN+rVV10": 12.69, "PBEsol": 12.1, "RPBE": 10.17, "HSE06": 12.78}, "the_methods": "agree that it costs energy", "spread_eV": 2.6, "spread_%_of_r²SCAN's": 21.0, "moments_in_r²SCAN_μB": {"free In": 1, "the slab that is left": 3.0}}, "trials_in_r²SCAN": [{"kick_eV": 8.299, "outcome": "the In turned back", "after_fs": 255, "steps_calculated": 170, "highest_rise_Å": 2.8, "drift_of_the_total_energy_%_of_the_kick": 3.8}, {"kick_eV": 9.763, "outcome": "In(OH)₃ comes clear, but would fall back", "after_fs": 397, "steps_calculated": 265, "highest_rise_Å": 4.05, "binding_that_remains_eV": 0.05, "spare_eV": -0.11, "drift_of_the_total_energy_%_of_the_kick": 6.1}, {"kick_eV": 10.3, "outcome": "In(OH)₃ leaves", "after_fs": 340, "steps_calculated": 228, "highest_rise_Å": 4.82, "binding_that_remains_eV": 0.06, "spare_eV": 0.18, "drift_of_the_total_energy_%_of_the_kick": 4.1}, {"kick_eV": 10.87, "outcome": "In(OH)₃ leaves", "after_fs": 322, "steps_calculated": 217, "highest_rise_Å": 5.4, "binding_that_remains_eV": -0.01, "spare_eV": 0.73, "drift_of_the_total_energy_%_of_the_kick": 3.3}, {"kick_eV": 12.14, "outcome": "In(OH)₃ leaves", "after_fs": 271, "steps_calculated": 187, "highest_rise_Å": 5.63, "kinetic_energy_along_the_normal_eV": 1.8, "binding_that_remains_eV": 0.0, "spare_eV": 1.71, "drift_of_the_total_energy_%_of_the_kick": 2.2}, {"kick_eV": 17.65, "outcome": "In(OH)₂ leaves", "after_fs": 151, "steps_calculated": 101, "highest_rise_Å": 5.56, "kinetic_energy_along_the_normal_eV": 6.05, "binding_that_remains_eV": 0.15, "spare_eV": 5.84, "gained_by_changes_of_spin_state_eV": 0.01, "drift_of_the_total_energy_%_of_the_kick": 0.5}], "the_slowest_flight_that_left": {"about": "In r²SCAN, after the kick of 10.3 eV. The rise, the kinetic energy and the pull are along the normal, for the centre of mass of the kicked atoms with any ligands that hung on them, less any that have broken away. Their moment is that within the PAW spheres, which hold only part of it.", "columns": ["fs", "rise_Å", "kinetic_energy_eV", "the_cell's_potential_energy_eV", "pull_back_eV_per_Å", "moment_μB"], "rows": [[13.3, 0.54, 9.01, 1.16, 3.9, 0.0], [26.8, 1.04, 7.05, 2.48, 3.82, 0.0], [41.8, 1.52, 5.28, 4.0, 3.58, 0.0], [59.8, 2.0, 3.5, 4.98, 3.61, 0.0], [83.8, 2.51, 2.03, 6.03, 2.01, 0.0], [116.8, 3.01, 0.81, 6.75, 2.72, 0.0], [181.18, 3.5, 0.45, 7.18, -1.07, 0.0], [238.18, 4.0, 7.17, -0.8, 0.0], [289.18, 4.51, 0.53, 7.08, 0.68, 0.0]], "hardest_pull_eV_per_Å": 4.07, "at_a_rise_of_Å": 0.66, "as_In(OH)₃_comes_clear": {"angle_from_the_normal_deg": 26, "kinetic_energy_of_its_sideways_motion_eV": 0.08, "kinetic_energy_of_its_rotation_and_vibration_eV": 1.39, "kinetic_energy_of_the_slab_eV": 1.56, "largest_move_of_an_atom_of_the_slab_Å": 1.43}}, "least_energy_of_a_particle_that_could_give_the_kick": {"about": "By the kinematics of one elastic head-on collision, from the r²SCAN threshold. They hold only for one direct hit from behind the atom, as by an electron that has crossed a thin foil, and aren't thresholds for a plasma's ions.", "an_ion_eV": {"He": 76.6, "Ne": 19.6, "Ar": 13.0, "Kr": 10.2, "Xe": 10.0}, "an_electron_keV": 380.0}, "tests_of_the_method": {"The frozen removal energy in r²SCAN on a shifted 2×2 mesh": {"eV": 12.42, "difference_eV": 0.03, "difference_%": 0.2}}, "structure": {"about": "In Å, with atoms counted from 0.", "cell": [[10.829, 0.0, 0.0], [0.318, 10.751, 0.0], [0.0, 0.0, 25.9]], "symbols": ["O", "O", "Zn", "Zn", "O", "In", "In", "O", "O", "O", "Zn", "O", "O", "In", "Ga", "Ga", "O", "O", "O", "O", "O", "Zn", "O", "In", "In", "O", "O", "O", "O", "In", "O", "In", "Zn", "O", "Ga", "Zn", "In", "O", "Zn", "O", "O", "H", "H", "O", "H", "H", "O", "H", "H", "In", "O", "O", "O", "O", "Ga", "O", "O", "Zn", "O", "O", "Ga", "O", "O", "O", "Ga", "Ga", "In", "Zn", "Zn", "In", "In", "Ga", "O", "O", "O", "Ga", "O", "O", "Zn", "Zn", "O", "O", "O", "O", "Ga", "Ga", "Ga", "O", "O", "O", "H", "O", "H", "O", "H", "O", "O", "O", "H", "H", "H", "O", "O", "H", "H"], "positions": [[8.868, 9.608, 3.05], [4.489, 2.702, 5.114], [3.717, 7.121, 3.902], [6.086, 3.032, 4.03], [6.423, 4.947, 3.963], [3.377, 4.463, 5.578], [2.622, 1.39, 5.402], [1.716, 3.176, 5.243], [3.888, 10.652, 4.162], [0.259, 7.92, 5.051], [0.766, 6.134, 4.088], [2.601, 5.678, 4.016], [10.501, 5.272, 5.447], [7.698, 0.346, 4.124], [4.83, 9.322, 5.173], [9.493, 8.29, 4.071], [5.386, 7.717, 4.442], [3.435, 8.628, 6.243], [8.09, 4.944, 6.619], [6.345, 10.305, 5.376], [8.415, 7.617, 5.45], [1.709, 9.127, 5.236], [9.246, 10.39, 5.787], [6.727, 6.307, 5.645], [10.23, 7.105, 6.838], [7.258, 2.042, 5.269], [2.184, 5.177, 7.183], [3.678, 0.929, 7.12], [9.913, 2.411, 6.734], [0.573, 3.853, 6.89], [4.987, 5.459, 6.582], [7.68, 9.351, 6.783], [4.381, 7.154, 7.381], [0.994, 0.127, 5.881], [10.218, 0.599, 6.681], [8.079, 2.971, 6.749], [5.629, 1.426, 6.6], [6.286, 7.765, 7.385], [2.419, 8.978, 7.968], [6.467, 2.804, 7.964], [10.09, 6.826, 2.95], [9.985, 6.903, 2.0], [9.552, 5.044, 5.396], [6.706, 1.677, 2.732], [6.159, 1.301, 2.038], [6.772, 5.285, 3.134], [2.513, 8.651, 3.381], [1.832, 8.44, 2.737], [3.297, 10.146, 3.561], [2.425, 5.419, 9.259], [0.553, 8.55, 7.806], [3.313, 7.399, 8.917], [10.417, 5.455, 8.233], [7.191, 5.736, 9.261], [10.279, 9.298, 9.115], [8.764, 8.286, 8.464], [6.599, 0.105, 8.017], [5.85, 4.64, 8.2], [2.86, 10.203, 9.408], [1.435, 2.176, 8.141], [2.867, 1.166, 8.752], [9.821, 0.312, 8.523], [3.538, 1.926, 10.292], [8.796, 3.019, 9.345], [8.824, 4.899, 8.959], [7.089, 7.561, 9.071], [7.331, 1.418, 9.422], [4.123, 8.656, 10.213], [9.445, 0.598, 12.021], [1.966, 2.465, 11.813], [10.669, 2.162, 9.433], [4.701, 3.299, 10.704], [8.26, 8.071, 11.881], [0.333, 1.186, 11.181], [10.267, 6.476, 12.799], [7.826, 3.718, 11.718], [7.907, 0.057, 10.924], [1.048, 3.897, 10.366], [10.247, 8.362, 12.334], [1.796, 10.187, 11.221], [6.45, 2.773, 10.915], [6.061, 8.579, 10.207], [9.217, 5.021, 10.933], [11.01, 9.125, 10.753], [8.455, 6.3, 12.262], [7.086, 9.451, 11.515], [0.239, 5.175, 11.623], [7.224, 5.091, 12.754], [9.815, -0.738, 13.386], [3.761, 3.611, 12.331], [3.694, 4.536, 12.601], [1.757, 6.204, 11.124], [2.026, 7.105, 11.421], [8.922, 2.467, 12.556], [9.743, 2.909, 12.854], [13.794, 8.586, 11.769], [0.592, 3.797, 12.971], [2.394, 0.601, 12.709], [3.344, 0.401, 12.735], [14.291, 8.76, 12.581], [0.716, 4.147, 13.863], [4.37, 4.637, 9.517], [5.787, 10.017, 12.669], [6.107, 10.72, 13.249], [-0.306, -0.507, 13.999]], "held_atoms": [0, 1, 2, 3, 4, 5, 6, 7, 8, 9, 10, 11, 12, 13, 14, 15, 16, 17, 18, 19, 20, 21, 22, 23, 24, 25, 26, 27, 28, 29, 30, 31, 32, 33, 34, 35, 36, 37, 38, 39, 40, 41, 42, 43, 44, 45, 46, 47, 48], "kicked_atoms": [69], "direction_of_the_kick": [0, 0, 1], "moves_of_over_0.2_Å_by_the_end_of_the_trial_at_10.3_eV": {"Zn 57": [0.18, 0.02, -0.13], "O 58": [-0.18, 0.11, -0.14], "O 62": [0.4, -0.07, -0.23], "Ga 64": [-0.03, -0.01, -0.31], "In 66": [0.44, -0.18, -0.17], "In 69": [0.75, 0.16, 4.82], "In 70": [0.33, 0.32, 0.45], "Ga 71": [0.19, -0.02, -0.75], "O 72": [-0.15, 0.12, 0.48], "O 73": [0.16, -0.04, 0.2], "Ga 75": [-0.03, 0.19, -0.29], "O 77": [0.0, 0.44, 0.1], "Zn 78": [-0.18, 0.22, 0.12], "Zn 79": [-0.12, 0.12, -0.22], "O 80": [0.05, 0.14, -0.22], "O 82": [-0.13, 0.34, -0.09], "Ga 84": [-0.05, 0.03, 0.26], "Ga 86": [-0.21, 0.53, -0.43], "O 87": [0.09, -0.15, 0.14], "O 88": [0.05, 0.23, 0.12], "O 89": [0.16, -2.41, 3.52], "H 90": [0.2, -4.29, 3.42], "O 91": [-0.38, 0.65, -0.5], "H 92": [-0.9, 0.73, -0.85], "O 93": [0.08, 0.2, -0.35], "H 94": [-0.56, 0.09, 0.25], "O 95": [-0.14, 0.46, 0.03], "O 96": [0.42, -1.97, 3.58], "O 97": [1.81, 3.34, 3.78], "H 98": [1.58, 2.91, 3.56], "H 99": [-0.06, 0.72, -0.14], "H 100": [-0.53, -1.87, 2.91], "O 101": [0.01, 0.2, -0.25], "O 102": [-0.32, 0.08, -0.26], "H 103": [-0.61, 0.05, -0.16], "H 104": [0.24, 0.13, -0.16]}}, "run_times": ["r²SCAN relaxation in VASP (105 atoms): 1,172 s on 32 vCPUs (AMD EPYC).", "single point in VASP (r²SCAN), 9 runs (98 to 105 atoms): 103 to 1,719 s each on 32 vCPUs (AMD EPYC, Intel Xeon).", "single points of a free atom or molecule in VASP, in several spin states (r²SCAN), 6 runs (1 to 7 atoms): 41 to 481 s each on 16 vCPUs (AMD EPYC, Intel Xeon).", "a leg of a r²SCAN trajectory in VASP, 21 runs (105 atoms): 377 to 4,931 s each on 32 vCPUs (AMD EPYC, Intel Xeon).", "single points in VASP (r²SCAN, r²SCAN+rVV10, PBEsol, RPBE), 2 runs (104 to 105 atoms): 203 to 1,223 s each on 32 vCPUs (AMD EPYC).", "single points of a free atom or molecule in VASP, in several spin states (r²SCAN, r²SCAN+rVV10, PBEsol, RPBE) (1 atoms): 55 s on 16 vCPUs (AMD EPYC).", "r²SCAN single point in VASP, with Bader's charges by critic2 (105 atoms): 168 s on 32 vCPUs (AMD EPYC).", "single points in VASP (r²SCAN, HSE06), 2 runs (104 to 105 atoms): 956 to 3,504 s each on 32 vCPUs (AMD EPYC).", "single points of a free atom or molecule in VASP, in several spin states (r²SCAN, HSE06) (1 atoms): 49 s on 16 vCPUs (Intel Xeon)."]}